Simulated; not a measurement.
{"formula": "Cs2CaU2O7", "space_group": "I4/mmm", "property": "orbital make-up of the electronic states", "method": {"name": "r²SCAN+U (U = 1 eV on uranium), with Löwdin's projections of the states", "program": "dft", "known_error": "We haven't tested it with a U on an f shell, and without a U another choice of orbitals often changes a share by 10 to 60% of itself, and typically moves a centre by 0.1 eV, or by 0.3 for an early metal's d and 0.7 for a metal's p."}, "notes": ["The DFT code projects the states on free atoms' orbitals, made orthogonal by Löwdin's method, and our own script averages over energy, so counts and shares are approximate.", "A shell's centre is the mean energy of the middle 80% of its filled states, over all its element's atoms, and its marks are the means around their 10% and 90% points. Its count includes its share of the bonds, so a formally empty shell has one too.", "What a shell has below the lowest energy that is counted, as in the 2s bands of N, O and F, is left out, so its count can be short.", "Energies are from the valence-band top, and states are counted down to −12 eV, or −17 for Cs 5p. A shell may have gaps between its marks, so its centre is a mean and needn't be a level. Weight in a distant band can pull a mark far out, and the centre too.", "The U lowers the filled states of the shell that it acts on and raises the empty ones, so these figures depend on its size.", "In reality the 5f states of U are much changed by spin–orbit coupling and by correlation, which are left out, so their figures are only a rough guide.", "The shares of the highest filled and the lowest empty state are means over any states that are degenerate with them. Those within 0.3 eV can differ, since a flatter band nearby can outweigh that state.", "The rest of the states lies in shells that aren't named, such as most elements' outer s, or in no orbital, as between the atoms. Most metals' empty p shells aren't projected on, so their neighbours' counts and shares take in part of that weight.", "The empty d shell of Ca is projected on for the shares, and not for the counts.", "The empty d shell of Cs isn't projected on, so the other atoms' shares take in part of that weight.", "The d shells of Ca and U are wide enough to take in part of the neighbours' states, so their weight in the filled states can be too high.", "These states are calculated without spin–orbit coupling, which would split Cs 5p.", "The remaining notes are on the crystal's structure and ground state.", "The ground state's moments on uranium are the spins alone, without the orbital moments that spin–orbit coupling brings. The real moments on uranium, and their order, may be quite different, or they may vanish.", "In our tests on UO₂, CeO₂ and CeF₃, the gap in r²SCAN+U was about 1 to 3 eV too narrow (against the measured gaps in Chen and Kaltsoyannis, J. Phys. Chem. C 126, 11426, 2022; Lukens et al., Chemical Science, 2023; and Itoh et al., Journal of Luminescence, 2009).", "With spin–orbit coupling a gap in r²SCAN+U is usually too narrow, so it needn't be nearer the real one than the gap without.", "r²SCAN+U can choose the wrong magnetic order, or give one to a crystal that really has none."], "caution": "The crystal's structure or ground state is in some doubt; see the notes after the results.", "values": {"filled_shells": {"Cs 5p": {"electrons_per_atom": 5.9, "centre_eV": -8.43, "lower_mark_eV": -8.9, "upper_mark_eV": -7.8}, "U 6d": {"electrons_per_atom": 1.7, "centre_eV": -4.11, "lower_mark_eV": -5.7, "upper_mark_eV": -2.8}, "U 5f": {"electrons_per_atom": 2.6, "centre_eV": -1.62, "lower_mark_eV": -3.6, "upper_mark_eV": 0.0}, "O 2p": {"electrons_per_atom": 4.8, "centre_eV": -2.95, "lower_mark_eV": -4.7, "upper_mark_eV": -1.6}}, "shares_within_0.3_eV_of_the_valence_band_top_percent": {"U 5f": 98, "O 2p": 1, "the rest": 1}, "shares_within_0.3_eV_of_the_conduction_band_bottom_percent": {"U 5f": 89, "O 2p": 4, "U 6d": 3, "Ca 3d": 1, "the rest": 3}, "shares_of_the_highest_filled_state_percent": {"U 5f": 98, "O 2p": 1, "U 6d": 1}, "shares_of_the_lowest_empty_state_percent": {"U 5f": 90, "O 2p": 2, "U 6d": 2, "the rest": 6}}, "structure": {"cell": {"a": 4.35, "c": 23.603}, "sites": [["Cs", "4e", 0, 0, 0.193], ["Ca", "2a", 0, 0, 0], ["U", "4e", 0, 0, 0.4109], ["O", "2b", 0, 0, 0.5], ["O", "4e", 0, 0, 0.326], ["O", "8g", 0, 0.5, 0.0757]], "relaxed_in": "r²SCAN+U (U = 1 eV on uranium)", "starting_structure": "a calculated one from the Alexandria database"}, "ground_state": {"method": "r²SCAN+U", "program": "dft", "energy_above_hull_meV_per_atom": 44, "magnetic_order": "antiferromagnetic"}, "notes_on_the_results": {"notes": ["The highest energy at which Cs 5p holds most of the states is −8.06 eV, and the next band begins 2.85 eV above that.", "The remaining notes are on the crystal's structure and ground state.", "The electrons with a U may settle in several states, and this is the lowest that a search found in this cell."]}, "run_times": {"this_property": ["r²SCAN+U single point with density of states, 2 runs (24 atoms, 100 k-points, 900-point k-mesh for the density of states, spin-polarised): 3.1 to 4.9 min each on 16 vCPUs (Intel Xeon).", "Of these, the runs added for the analysis of the shells (methods run: r²SCAN+U) used 50 vCPU-minutes.", "Of these, the runs added for the analysis of the band edges (methods run: r²SCAN+U) used 79 vCPU-minutes.", "A calculation may also rest on runs that weren't added for it."]}}